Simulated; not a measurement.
{"property": "capture of carriers at a defect's level", "host": "anatase TiO₂", "formula": "TiO2", "space_group": "I4_1/amd", "defect": "N on a site of O", "symbol": "N_O", "level": "(+1/0)", "method": "Every value is calculated by DFT, and not measured, in our plane-wave PAW DFT code. Each is under its method's name: the screened hybrid HSE06; DD-r²SCAN, which is r²SCAN with a share of 1/ε∞ = 0.166 of unscreened exact exchange; the middle-range hybrid HISS; or plain r²SCAN, whose gap is too narrow. The cell has 162 sites, on r²SCAN's lattice, with one mean-value k-point and smooth cutoffs centred on 510 eV (HSE06 and HISS) and 540 eV (DD-r²SCAN and r²SCAN). Each charge's start came from a search of many sites, shapes and spins in r²SCAN and HSE06, on an earlier build. HSE06 relaxed those starts. To find two states that a downhill path joins, one charge's structure is then given the other charge and relaxed. Each method relaxed both states at those spins, and followed each along the line through the minima, with closed shells kept unpolarised. Lower electronic states were searched for at both minima's structures, and not at the other points. The points take a looser SCF tolerance than the default, which moved a test's energy by under 0.2 meV. Where the carrier leaves its orbital on the defect, the difference of the two curves is extended as a straight line. Levels have Kumagai and Oba's correction (Phys. Rev. B 89, 195205), and count from that method's own band edges. The ions beyond the cell are added, as a second vibration that a point charge displaces, to the relaxation energies, Huang–Rhys factors, light, barriers and cross-sections. Cross-sections follow Alkauskas, Yan and Van de Walle (Phys. Rev. B 90, 075202), on each method's anharmonic curves. All take HSE06's electron–phonon coupling with the bands within 26 meV of the edge, uncorrected for the cell's charge, and a point charge's Sommerfeld factor at HSE06's harmonic mean mass. That analysis is by our own code. There is no spin–orbit coupling, dispersion term, vibrational entropy or narrowing of the gap by vibrations.", "lab_check": {"result": "This kind missed most of the marks that were set before it was compared with measurements. Only its levels passed. The figures are HSE06's, mostly for Si, Ge and GaN, and no gate oxide or silicon nitride was checked.", "levels": "Passed in HSE06 and DD-r²SCAN, and missed in the other two. 55 of 57 were found, and missed by 0.13 eV on average (10% of the gap), and by up to 0.67. DD-r²SCAN's missed by 0.13, HISS's by 0.18 and r²SCAN's by 0.28. Differences within a host missed by 0.14 eV, which is 90% of their mean size, though those over 0.2 eV had the right sign in 93% of pairs. The only three in oxides (Ga₂O₃ and ZnO) were all about 0.4 eV too shallow (34 to 71% of their depth). HSE06's gaps of GaN and AlN are 8% too narrow, and the other hybrids' 5 to 16% too wide. Oxides' gaps may be further off.", "relaxation_energies": "Missed. 20 were too large by 0.17 eV on average (53% of the measured mean), as an offset and not a factor, and the other hybrids' were larger still. In GaN about 0.07 eV of that comes from how the measured ones are defined. Changes within a host were good to 28%, and those over 0.1 eV had the right sign in 96% of pairs. Ten phonon energies were 37% too low, largely as they leave out the ions beyond the cell.", "light": "Missed. All 16 energies were too low, by 0.45 eV on average (17%; DD-r²SCAN's missed by 12% and HISS's by 11%) and by up to 1.3 in ZnO, though changes over 0.2 eV within a host all had the right sign. Ten widths in GaN were within 11% on average, but their order was unreliable.", "cross_sections": "Missed badly. 30 of 44 got a value. The 16 that release under three times their relaxation energy were off by a median factor of 10, and by up to 10⁵. The other 14 were off by a median factor of about 6,000, and by up to 10¹⁰ or more, nearly all too low, as were all 7 at attractive centres.", "barriers": "Missed. The cross-sections' own had a value for only 11, which missed by 0.02 eV on average, or as much as their size. Of the 16 classical barriers on the curves, 8 were under 0.1 eV, and the rest were 0.12 to 2.3 eV. So a high barrier or a small cross-section here doesn't show that the real capture is slow."}, "known_error": "A random sample, of 69 levels of 25 defects, was repeated in HSE06 in a cell about twice as large, at one k-point. In gaps over 2 eV the levels moved by 0.3% of the gap on average, the relaxation energies by 1.5% of their mean and the barriers by 5% of theirs. In narrower gaps those were 1.3%, 7% and 27%, the last mostly in a few cases. Cross-sections typically moved under twofold, but at worst by over 10⁵ (in Ge). By the later, fuller set of those repeats, about one in nine distances between the minima, and one in seven Huang–Rhys factors, moved by 10% or more. Searching 26 crossings in all coordinates changed their barriers by about 20% of their mean, and lowered 5 by over 0.1 eV. In a small cell, VASP's HSE06 repeated 172 sums of the two relaxation energies to 0.3% of their mean in the wider gaps, and to 0.5% in the narrower. In one more it ended in another electronic state, and was 55% higher. A barrier that rests on an extended curve is rough. Searching 61 defects again, with three times the random moves, found a lower state at 7 of their 183 stable charges (4%).", "definitions": "Q is the mass-weighted distance along the straight line from the higher charge's minimum (x = 0) to the lower's (x = 1). A charge's relaxation energy is its energy at the other's structure above its own minimum. Its phonon energy is from the cell's curvature along Q about that minimum, and its Huang–Rhys factor counts the phonons in its relaxation. A barrier on the curves is the least classical energy at which the two states meet, with the carrier at its band's edge. Tunnelling or a crossing off the line can make a real activation energy far lower, and a repulsive centre's field adds to it. Marcus's is (released − λ)²/4λ, for the mean relaxation energy λ, where the two are within twofold. A capture is inverted if it releases more than the final charge's relaxation energy. Light's energies are vertical ones, between the level and that band's edge. They're given where they lie in the gap and both charges keep the carrier on the defect, and don't show that it glows. A width is at half height, for a Gaussian. It takes one vibration along the line for all those in the cell, and so is narrower than they would give wherever soft and stiff ones both take part. A cross-section is for direct capture by many phonons alone, into one final structure, and is the coefficient over √(3kT/m), with the density-of-states mass. It leaves out capture through excited or hydrogen-like states, other vibrations, Auger capture and light, so a real one can be far larger. The carrier is taken to be in its band, though many oxides trap holes by themselves. A host's atom between the sites, with an empty site beside it, has sometimes just swung aside by about 1 Å, with its bonds whole. A small v is a vacancy.", "notes_with_values_in_HSE06_unless_they_name_another_method": ["In this host HSE06 traps a hole with no defect, about 0.51 eV from its band's edge. So a defect binds one only by as much as its level is deeper than that.", "Some of these results are doubtful; see the notes after them."], "band_gap_eV": {"HSE06": 3.68, "DD-r²SCAN": 3.97, "HISS": 4.47, "r²SCAN": 2.52}, "level_above_valence_band_eV": {"HSE06": 0.62, "DD-r²SCAN": 0.64, "HISS": 0.98, "r²SCAN": 0.04}, "distance_between_the_minima_u½Å": {"HSE06": 1.75, "DD-r²SCAN": 1.73, "HISS": 1.82, "r²SCAN": 1.52}, "longest_move_of_an_atom_Å": {"HSE06": 0.17, "DD-r²SCAN": 0.17, "HISS": 0.18, "r²SCAN": 0.13}, "part_of_each_relaxation_energy_from_ions_beyond_the_cell_eV": 0.24, "states": [{"charge": 1, "net_spin_μB": 0, "structure_in_HSE06": "One N lies on a 3-fold site of O, with 3 Ti at 2.02 to 2.31 Å and 6 O at 2.60 to 2.61 Å.", "relaxation_energy_eV": {"HSE06": 0.83, "DD-r²SCAN": 0.81, "HISS": 1.07, "r²SCAN": 0.54}, "phonon_energy_meV": {"HSE06": 41, "DD-r²SCAN": 41, "HISS": 46, "r²SCAN": 35}, "Huang_Rhys_factor": {"HSE06": 17.0, "DD-r²SCAN": 16.0, "HISS": 20.0, "r²SCAN": 11.0}}, {"charge": 0, "net_spin_μB": 1, "structure_in_HSE06": "One N lies on a 3-fold site of O, with 3 Ti at 1.98 to 2.07 Å and 2 O at 2.52 Å.", "relaxation_energy_eV": {"HSE06": 1.01, "DD-r²SCAN": 0.99, "HISS": 1.2, "r²SCAN": 0.74}, "phonon_energy_meV": {"HSE06": 48, "DD-r²SCAN": 48, "HISS": 51, "r²SCAN": 43}, "Huang_Rhys_factor": {"HSE06": 19.0, "DD-r²SCAN": 18.0, "HISS": 21.0, "r²SCAN": 14.0}}], "electron_capture": {"reaction": "N_O(+1) + e⁻ → N_O(0)", "centre": "attractive", "energy_released_eV": {"HSE06": 3.06, "DD-r²SCAN": 3.33, "HISS": 3.48, "r²SCAN": 2.49}, "Marcus's_barrier_eV": {"HSE06": 1.24, "DD-r²SCAN": 1.63, "HISS": 1.22, "r²SCAN": 1.33}, "emitted_light_eV": {"HSE06": 2.05, "DD-r²SCAN": 2.34, "HISS": 2.28, "r²SCAN": 1.74}, "its_width_at_0_K_eV": {"HSE06": 0.58, "DD-r²SCAN": 0.58, "HISS": 0.63, "r²SCAN": 0.52}, "doubts_on_the_cross_section": "In HSE06 the capture releases over three times its relaxation energy, where one vibration gives far too little, and other routes usually take over. The coupling along the line is very weak, as it is where symmetry forbids it, so other vibrations, or a band just past the edge, may carry the capture. An attractive centre often captures much faster through its hydrogen-like states.", "direct_multiphonon_cross_section_at_300_K_cm²": {"HSE06": "under 1e-24", "DD-r²SCAN": "under 1e-24", "HISS": "under 1e-24", "r²SCAN": 3e-24}, "in_HSE06": {"coupling_eV_per_u½Å": 0.0008, "coupling_taken_at": "N_O(0)", "Sommerfeld_factor_at_300_K": 2.9}}, "hole_capture": {"reaction": "N_O(0) + h⁺ → N_O(+1)", "centre": "neutral", "energy_released_eV": {"HSE06": 0.62, "DD-r²SCAN": 0.64, "HISS": 0.98, "r²SCAN": 0.04}, "barrier_on_the_curves_eV": {"HSE06": 0.02, "DD-r²SCAN": 0.01, "HISS": 0.0}, "Marcus's_barrier_eV": {"HSE06": 0.02, "DD-r²SCAN": 0.02, "HISS": 0.0, "r²SCAN": 0.14}, "absorbed_light_that_frees_the_carrier_eV": {"HSE06": 1.63, "DD-r²SCAN": 1.63, "HISS": 2.18, "r²SCAN": 0.78}, "direct_multiphonon_cross_section_at_300_K_cm²": {"HSE06": 3.1e-15, "DD-r²SCAN": 3.7e-15, "HISS": 4.6e-15, "r²SCAN": 2.4e-17}, "its_range_among_the_hybrids_in_decades": 0.2, "in_HSE06": {"coupling_eV_per_u½Å": 0.023, "coupling_taken_at": "N_O(+1)", "Sommerfeld_factor_at_300_K": 1.0, "coefficient_at_300_K_cm³_per_s": 2.9e-08, "cross_section_cm²": {"150 K": 4.6e-15, "450 K": 2.4e-15}, "its_activation_energy_near_300_K_eV": -0.02}}, "agreement_between_methods": {"the_level_lies": {"in the gap's lower half": "HSE06, DD-r²SCAN, HISS and r²SCAN"}, "the_lower_barrier_on_the_curves_is": {"the hole's": "HSE06, DD-r²SCAN, HISS and r²SCAN"}, "the_electron's_capture_is": {"inverted": "HSE06, DD-r²SCAN, HISS and r²SCAN"}, "the_hole's_capture_is": {"not inverted": "HSE06, DD-r²SCAN, HISS and r²SCAN"}, "range_of_λ_among_the_hybrids_as_percent_of_its_mean": 23}, "atoms_in_HSE06": {"orbital_that_takes_the_carrier": "By Löwdin's projections at x = 0.5 and one k-point, which can make like atoms differ, it has 64% on N1 (mostly p) and 5% on O1 (mostly p), and 1% on the half of the atoms that is furthest from the defect.", "bonds_and_near_distances_that_change_most_Å_from_+1_to_0": ["Ti3–N1 2.313 → 2.068", "Ti3–O7 1.898 → 2.006", "O6–Ti2 1.875 → 1.932", "Ti1–O5 1.876 → 1.933", "Ti4–O7 1.968 → 1.920", "Ti2–N1 2.025 → 1.978"], "columns": "atom | place at x = 0, in Å from the defect's middle | move to x = 1, in Å | moments at x = 0 and 1, in μB | Bader charges likewise", "nearest_atoms": ["N1 | 0.00 0.00 0.00 | 0.00 -0.01 -0.17 | 0.00 0.73 | -0.77 -1.10", "Ti1 | 2.01 0.00 0.20 | -0.07 0.00 -0.02 | 0.00 0.01 | 2.41 2.41", "Ti2 | -2.02 0.00 0.20 | 0.07 0.00 -0.02 | 0.00 0.01 | 2.41 2.41", "Ti3 | 0.00 -0.01 -2.31 | 0.00 0.00 0.07 | 0.00 0.04 | 2.42 2.42", "O1 | -1.75 1.85 0.54 | -0.12 0.03 0.02 | 0.00 0.03 | -1.20 -1.22", "O2 | 1.75 1.85 0.55 | 0.12 0.03 0.02 | 0.00 0.03 | -1.20 -1.22", "O3 | -1.75 -1.86 0.55 | -0.11 -0.03 0.02 | 0.00 0.03 | -1.20 -1.22", "O4 | 1.75 -1.86 0.55 | 0.11 -0.03 0.02 | 0.00 0.03 | -1.20 -1.22", "O5 | 3.83 -0.01 -0.28 | -0.01 0.00 -0.01 | 0.00 0.00 | -1.23 -1.23", "O6 | -3.83 0.00 -0.28 | 0.01 0.00 -0.01 | 0.00 0.00 | -1.23 -1.23", "O7 | 0.00 0.00 -4.21 | 0.00 0.00 -0.04 | 0.00 0.00 | -1.21 -1.23", "Ti4 | 0.00 -1.92 -4.65 | 0.00 0.04 0.01 | 0.00 0.00 | 2.45 2.45"]}, "curves_in_HSE06": {"columns": "x | Q in u½Å | the cell's energy in eV above its own minimum, of N_O(+1) | of N_O(0). Brackets mark a point that the curve leaves out, as one charge's electrons are changing their state there or before it, and a dash one that wasn't obtained.", "points": ["-1.94 | -3.39 | 2.612 | (5.305)", "-1.44 | -2.53 | 1.410 | 4.280", "-0.96 | -1.68 | 0.610 | 2.805", "-0.48 | -0.84 | 0.147 | 1.625", "0.00 | 0.00 | 0.000 | 0.764", "0.25 | 0.44 | 0.039 | 0.437", "0.50 | 0.87 | 0.152 | 0.198", "0.75 | 1.31 | 0.336 | 0.051", "1.00 | 1.75 | 0.586 | 0.000", "1.42 | 2.48 | 1.132 | 0.152", "1.83 | 3.19 | (1.773) | 0.619", "2.22 | 3.88 | (2.467) | 1.420", "2.62 | 4.58 | – | 2.575"]}, "host_crystal": {"primitive_cell_Å": ["-3.7775 0.0000 0.0000", "0.0000 -3.7775 0.0000", "1.8888 1.8888 4.7904"], "supercell_matrix": [[2, -1, 2], [1, -2, -2], [4, 1, 1]], "nearest_image_Å": 12.8, "means_over_directions_in_r²SCAN": {"optical_permittivity": 6.02, "static_permittivity": 47.8, "mean_longitudinal_optical_phonon_meV": 100}, "masses_of_one_band_and_valley_in_HSE06": {"electron": {"density_of_states": 0.86, "harmonic_mean": 0.61}, "hole": {"density_of_states": 1.5, "harmonic_mean": 1.4}}}, "notes_on_the_results": {"notes_with_values_in_HSE06_unless_they_name_another_method": ["This N_O(+1) lies 1.24 eV above the lowest that was found at that charge, and so is metastable. The level between the two charges' lowest states is at 1.86 eV from the valence band's edge.", "N_O(+1) is never the lowest charge (a negative U), by at least 0.73 eV: +5 and -1 are equal at 2.15 eV from the valence band's edge.", "At its own structure N_O(+1) has a lower electronic state than the one whose values are given: by 0.61 eV in HSE06 (net spin 2 μB), 0.75 eV in DD-r²SCAN (net spin 2 μB), 0.92 eV in HISS (net spin 2 μB) and 0.29 eV in r²SCAN (net spin 0 μB).", "At the other charge's structure N_O(+1) has a lower electronic state than the one whose values are given: by 0.29 eV in HSE06 (net spin 0 μB), 0.42 eV in DD-r²SCAN (net spin 0 μB), 0.78 eV in HISS (net spin 2 μB) and 0.35 eV in r²SCAN (net spin 2 μB).", "N_O(0) is never the lowest charge (a negative U), by at least 0.44 eV: +5 and -1 are equal at 2.15 eV from the valence band's edge.", "With no defect, this host traps two holes in HSE06 as an O–O bond, and this level is little deeper than that, if at all. "]}, "run_times": ["HSE06 relaxation and search for lower electronic states in our DFT code, 4 runs (162 atoms): 29 to 53 s each on one H100.", "HSE06 in our DFT code: both charges' relaxations, the points of both curves, and the searches for lower electronic states (162 atoms): 239 s on one H100.", "HSE06 relaxation of the perfect supercell, and band edges in the primitive cell, in our DFT code (162 atoms): 15 s on one H100.", "HSE06 electron–phonon couplings with the band edges in our DFT code (162 atoms): 197 s on one H100.", "DD-r²SCAN in our DFT code: both charges' relaxations, the points of both curves, and the searches for lower electronic states (162 atoms): 319 s on one H100.", "DD-r²SCAN relaxation of the perfect supercell, and band edges in the primitive cell, in our DFT code (162 atoms): 18 s on one H100.", "HISS in our DFT code: both charges' relaxations, the points of both curves, and the searches for lower electronic states (162 atoms): 408 s on one H100.", "HISS relaxation of the perfect supercell, and band edges in the primitive cell, in our DFT code (162 atoms): 43 s on one H100.", "r²SCAN in our DFT code: both charges' relaxations, the points of both curves, and the searches for lower electronic states (162 atoms): 1,927 s on 32 vCPUs (Intel Xeon 6975P-C).", "r²SCAN relaxation of the perfect supercell, and band edges in the primitive cell, in our DFT code (162 atoms): 27 s on 32 vCPUs (AMD EPYC 9755)."]}